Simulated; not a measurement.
{"formula": "NaIn2PaSe4", "space_group": "P2/m", "property": "band gap", "method": {"name": "HSE06, without phonons or spin–orbit coupling, but for the values that name the coupling", "program": "dft", "known_error": "In our three tests on gaps that end in an empty f level, HSE06 without spin–orbit coupling lay 0 to 1.1 eV above the measured optical gap."}, "notes": ["HSE06's band edges were sought on its k-mesh, at points where the ground state's bands lie at or near their edges, and where its own levels pointed to a narrower gap. So a place that symmetry doesn't fix is usually taken from those bands, and is only rough.", "The change that spin–orbit coupling makes to the gap is from HSE06 made self-consistent with it.", "Coordinates of k are in the reciprocal axes of the conventional cell.", "The remaining notes are on the crystal's structure and ground state.", "Few compounds of Pa have been made, so a missing competing phase is likelier than usual.", "The ground state's two gaps alone don't show whether spin–orbit coupling has inverted the bands."], "values": {"band_gap_eV": 0.78, "gap_type": "indirect", "valence_top_at": "zone-boundary point k = (0, 0, 0.5)", "conduction_bottom_at": "near k = (0.5, 0.33, −0.5)", "least_direct_gap_eV": 1.24, "least_direct_gap_at": "zone-boundary point k = (0, 0.5, 0)", "band_gap_with_spin_orbit_eV": 0.69, "least_direct_gap_with_spin_orbit_eV": 1.01}, "structure": {"cell": {"a": 7.081, "b": 4.188, "c": 7.895, "beta": 106.9}, "sites": [["Na", "1a", 0, 0, 0], ["In", "1f", 0, 0.5, 0.5], ["In", "1g", 0.5, 0, 0.5], ["Pa", "1e", 0.5, 0.5, 0], ["Se", "2m", 0.2794, 0, 0.7886], ["Se", "2n", 0.2689, 0.5, 0.2181]], "relaxed_in": "r²SCAN+rVV10", "starting_structure": "a calculated one from the Alexandria database"}, "ground_state": {"method": "r²SCAN+rVV10", "program": "dft", "energy_above_hull_meV_per_atom": 102, "band_gap_eV": 0.28, "band_gap_with_spin_orbit_eV": 0.13, "magnetic_order": "none"}, "run_times": {"this_property": ["HSE06 single point with band energies, 3 runs (8 atoms): from 88 s (30 k-points, bands at 9 k-points) to 4.0 min (72 k-points, bands at 8 k-points) on 16 vCPUs (Intel Xeon), summing to 8.8 min.", "HSE06 single point, 3 runs (8 atoms): from 45 s (30 k-points) to 71 s (72 k-points) on 16 vCPUs, summing to 2.8 min.", "HSE06+SOC single point with band energies (8 atoms, 45 k-points, bands at 4 k-points): 9.5 min on 16 vCPUs (Intel Xeon).", "Together these used 5.6 vCPU-hours."]}}